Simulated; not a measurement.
{"material": "amorphous Ge₁₃Te₅₂S₃₅", "family": "selector and phase-change alloys", "design": {"base": "Te", "second": "Ge", "second_percent": 13, "third": "S", "third_percent": 35, "fourth": null, "fourth_percent": 0}, "nominal_atomic_percent": {"Ge": 13.0, "S": 35.0, "Te": 52.0}, "method": "One cell of this glass, which learned potentials quenched from the melt and DFT then relaxed. One cell's values scatter about the glass's. The melts were cooled under a load, which was chosen to bring six trial glasses near their measured densities. So fast a quench leaves more disorder than a real glass has, and the composition may really crystallise or unmix. VASP then calculated the cells in r²SCAN+rVV10 at one k-point, without spin. A cell counts as relaxed if no force is over 0.15 eV/Å. A learned potential proposes how the ions follow a strain or a field, and directions in which it slides are pinned. That can leave one cell's modulus a fifth too high. The moduli are Voigt's averages, an upper bound. Neighbours are counted within 0.4 Å of the sum of their covalent radii but not across four-membered rings, and their means are over the atoms. The mean bond length averages each kind of bond's median. The formation energy is from the elements' crystals and molecules, whose runs had their own cutoff and k-meshes, with no correction. The electrons' responses are plain r²SCAN's. The spectrum is of independent electrons on a finer mesh, with the empty bands raised by HSE06's shift. Tauc's line is fitted where α is 100,000 to 400,000 per cm. The index is at 1550 nm, from that spectrum alone. The index leaves out the defects' absorption, below the Tauc gap or under 0.25 eV in r²SCAN. A nearly gapless cell's index can be a fifth from the others'.", "check_against_measurements": {"summary": "Against measurements on chalcogenide films and glasses, this method's mean error, and its root-mean-square error in a change, were: density 3% low and 4% (32 cases, and 1 with no value); Young's modulus 14% low and 20% (32 cases); index 7% high and 11% (18 cases); dielectric constant κ 4% high and 24% (8 cases, and 2 with no value); Tauc gap 22% low and 29% (27 cases). Over amorphous materials of all sorts, they were 1% high and 2% for 50 bond lengths, and 1% high and 13% for 53 coordination numbers. Between like materials the Tauc gap did no better than predicting no change. There were too few cases to judge dielectric constant κ. No formation energy or thermal conductivity was compared.", "properties": {"density": {"bar": "met", "least_change_taken_as_resolved": "10%"}, "Young's modulus": {"bar": "missed, with an error in a change of 20%, against a bar of 13% and 44% for predicting no change", "least_change_taken_as_resolved": "22%"}, "refractive index": {"bar": "missed, with an error in a change of 11%, against a bar of 3.5% and 22% for predicting no change", "least_change_taken_as_resolved": "13%"}, "mean bond length": {"bar": "missed, with an error in a change of 2.7% among films, against a bar of 2% and 22% for predicting no change", "least_change_taken_as_resolved": "4%"}, "mean coordination number": {"bar": "missed, with an error in a change of 13% (15% among films), against a bar of 10% and 69% for predicting no change", "least_change_taken_as_resolved": "17%"}}, "failed": {"Tauc gap, between like materials": "an error in a change of 29%, against a bar of 9% and 24% for predicting no change"}}, "atoms_in_the_cell": {"Ge": 13, "S": 35, "Te": 52}, "density_g_per_cm3": 4.438, "youngs_modulus_gpa": 16.543, "mean_coordination": 2.3, "mean_bond_length_angstrom": 2.496, "formation_energy_ev_per_atom": -0.016, "static_dielectric_constant": 16.333, "refractive_index": 3.339, "tauc_gap_ev": 0.968, "bulk_modulus_gpa": 13.137, "shear_modulus_gpa": 6.412, "electronic_dielectric_constant": 9.986, "hse06_gap_between_levels_at_gamma_ev": 1.065, "failures": [], "structure_from_the_learned_potential": {"cubic_cell_side_angstrom": 14.615, "positions_angstrom": {"Ge": [[3.611, 9.381, 9.886], [0.155, 1.822, 14.107], [2.406, 1.782, 2.079], [1.158, 9.36, 12.359], [1.632, 0.742, 5.63], [12.77, 8.493, 5.606], [1.818, 12.219, 10.524], [3.118, 4.99, 2.683], [2.535, 3.247, 7.598], [1.799, 0.254, 11.709], [13.673, 4.495, 14.164], [4.661, 4.418, 9.969], [1.611, 6.456, 10.275]], "S": [[3.249, 1.214, 7.11], [0.312, 7.359, 11.881], [12.987, 2.597, 0.57], [0.094, 10.869, 11.019], [1.304, 3.665, 2.58], [1.297, 14.18, 9.634], [1.493, 4.025, 5.798], [14.301, 0.656, 12.317], [12.488, 4.893, 12.336], [0.633, 13.507, 6.223], [13.937, 12.26, 2.863], [4.013, 4.869, 7.89], [4.963, 3.73, 2.695], [10.302, 11.26, 8.414], [1.047, 3.773, 13.488], [6.572, 5.456, 10.391], [9.199, 3.166, 11.876], [12.45, 7.225, 7.422], [7.735, 3.256, 0.581], [3.155, 11.383, 8.995], [12.58, 10.66, 5.981], [6.431, 3.113, 5.997], [11.075, 7.822, 4.323], [13.855, 6.217, 0.933], [3.368, 9.381, 12.107], [8.668, 12.023, 9.264], [3.223, 1.837, 12.205], [3.237, 5.417, 11.41], [3.434, 6.226, 4.453], [2.281, 7.981, 8.774], [0.143, 2.46, 5.717], [1.131, 2.944, 9.314], [1.259, 0.382, 0.765], [2.624, 12.917, 12.486], [3.05, 0.621, 3.841]], "Te": [[10.235, 5.068, 13.237], [12.002, 13.166, 0.405], [8.661, 11.246, 11.734], [0.554, 9.95, 0.179], [10.599, 1.973, 5.4], [6.673, 0.278, 12.752], [9.886, 7.488, 7.573], [8.41, 12.616, 5.871], [11.56, 5.446, 4.873], [1.721, 10.072, 5.414], [8.145, 4.828, 6.27], [7.187, 9.852, 2.208], [10.334, 0.541, 13.988], [9.938, 0.338, 9.369], [10.841, 4.579, 2.348], [5.958, 12.45, 11.573], [12.091, 9.366, 13.419], [7.244, 8.785, 12.351], [5.738, 8.912, 5.889], [2.764, 8.991, 1.575], [4.499, 2.423, 0.701], [12.782, 14.574, 5.844], [9.009, 3.989, 9.558], [11.526, 7.062, 0.771], [6.878, 4.64, 13.156], [5.621, 6.69, 14.612], [13.633, 0.012, 3.219], [11.427, 2.638, 8.871], [10.025, 6.762, 10.236], [12.328, 12.826, 8.807], [14.475, 4.949, 9.078], [1.752, 11.759, 3.224], [9.192, 1.138, 3.155], [5.151, 11.758, 3.691], [6.02, 13.883, 5.685], [8.523, 8.06, 0.375], [5.408, 7.667, 3.463], [13.805, 10.566, 8.139], [11.091, 9.599, 10.821], [6.78, 6.932, 7.697], [6.136, 9.411, 9.522], [6.035, 10.926, 14.309], [2.788, 6.373, 0.416], [10.348, 10.864, 0.379], [0.446, 7.825, 4.567], [8.031, 4.558, 2.556], [7.919, 13.965, 0.406], [9.678, 13.075, 3.434], [5.03, 13.172, 1.31], [11.18, 13.793, 11.586], [4.877, 1.771, 10.153], [6.883, 1.467, 7.711]]}}, "structure_relaxed_by_dft": {"cubic_cell_side_angstrom": 14.821, "positions_angstrom": {"Ge": [[3.573, 9.763, 9.865], [0.214, 1.926, 14.445], [2.474, 1.747, 2.309], [1.331, 9.644, 12.505], [1.539, 0.801, 5.878], [12.919, 8.594, 5.633], [1.727, 12.545, 10.607], [3.146, 5.035, 2.701], [2.561, 3.337, 7.794], [1.718, 0.379, 11.843], [13.899, 4.609, 14.449], [4.741, 4.608, 10.131], [1.703, 6.702, 10.443]], "S": [[3.183, 1.241, 7.369], [0.485, 7.615, 12.104], [13.176, 2.697, 0.587], [0.123, 11.087, 11.194], [1.367, 3.659, 2.699], [1.051, 14.514, 9.805], [1.558, 4.088, 5.962], [14.495, 0.758, 12.655], [12.762, 5.084, 12.606], [0.441, 13.812, 6.436], [14.087, 12.665, 2.992], [4.135, 4.906, 8.006], [5.029, 3.825, 2.849], [10.556, 11.318, 8.593], [1.11, 3.897, 13.835], [6.714, 5.514, 10.529], [9.724, 3.077, 11.954], [12.679, 7.298, 7.471], [7.821, 3.184, 0.585], [2.977, 11.74, 8.979], [12.811, 10.769, 6.034], [6.537, 3.25, 5.906], [11.092, 7.899, 4.509], [13.937, 6.336, 1.057], [3.532, 9.739, 12.093], [8.873, 12.001, 9.386], [3.171, 1.988, 12.359], [3.328, 5.654, 11.559], [3.423, 6.317, 4.463], [2.306, 8.209, 8.88], [0.132, 2.585, 5.898], [1.196, 3.188, 9.575], [1.336, 0.454, 0.845], [2.721, 13.276, 12.47], [2.947, 0.526, 4.088]], "Te": [[10.47, 4.94, 13.401], [12.025, 13.425, 0.642], [8.609, 11.32, 11.863], [0.917, 10.237, 0.158], [10.713, 2.106, 5.231], [6.731, 0.234, 12.978], [10.185, 7.618, 7.862], [8.389, 12.795, 6.079], [11.72, 5.566, 5.011], [1.63, 10.105, 5.428], [8.153, 5.008, 6.221], [7.311, 10.015, 2.557], [10.264, 0.401, 14.265], [10.063, 0.202, 9.586], [10.993, 4.534, 2.526], [6.115, 12.763, 11.566], [12.383, 9.487, 13.733], [7.267, 8.866, 11.457], [5.58, 8.883, 5.868], [3.127, 8.979, 1.406], [4.706, 2.199, 1.107], [12.855, 0.105, 5.925], [9.387, 3.918, 9.694], [11.603, 6.942, 0.96], [7.032, 4.521, 13.318], [6.027, 6.697, 14.594], [13.847, 0.218, 3.351], [11.616, 2.376, 8.88], [10.427, 6.803, 10.493], [12.494, 12.883, 9.001], [14.784, 5.196, 9.243], [1.552, 11.843, 3.311], [9.089, 1.02, 3.221], [5.289, 11.812, 3.377], [6.171, 14.344, 6.138], [8.506, 8.22, 14.317], [5.429, 7.598, 3.458], [13.955, 10.659, 8.231], [11.377, 9.502, 11.152], [6.847, 7.024, 7.69], [6.04, 9.933, 9.12], [6.631, 10.347, 14.671], [2.871, 6.4, 0.438], [10.694, 10.992, 0.511], [0.35, 7.848, 4.569], [8.154, 4.61, 2.456], [7.674, 13.984, 0.535], [9.712, 13.243, 3.611], [4.948, 12.89, 0.884], [11.177, 13.911, 11.919], [4.791, 1.964, 10.504], [7.058, 1.652, 7.687]]}}, "run_times": ["melt and quench on a learned NEP in LAMMPS, and an anneal on PET-MAD-S 1.6, 6 runs (100 atoms): 1,082 to 1,333 s each on 4 vCPUs (AMD EPYC).", "r²SCAN+rVV10 relaxation in VASP, 6 runs (100 atoms): 781 to 1,694 s each on 16 vCPUs (AMD EPYC, Intel Xeon).", "r²SCAN response to a field in VASP, with no result, 2 runs: 171 to 184 s each on 16 vCPUs (AMD EPYC).", "r²SCAN+rVV10 elastic constants in VASP, 6 runs (100 atoms): 1,183 to 1,675 s each on 16 vCPUs (AMD EPYC, Intel Xeon).", "HSE06 levels in VASP, 4 runs (100 atoms): 162 to 229 s each on 16 vCPUs (AMD EPYC, Intel Xeon).", "r²SCAN optical spectrum in VASP, 4 runs (100 atoms): 566 to 1,034 s each on 16 vCPUs (AMD EPYC, Intel Xeon).", "r²SCAN response to a field in VASP, 2 runs (100 atoms): 3,212 to 6,219 s each on 16 vCPUs (AMD EPYC).", "r²SCAN+rVV10 force constants in VASP, 2 runs (100 atoms): 552 to 913 s each on 16 vCPUs (AMD EPYC, Intel Xeon)."]}